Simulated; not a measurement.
{"step": "ScI* + H* → Sc* + HI*", "face": "ScSi(010)", "about": "Part of a network of reactions for the thermal atomic layer deposition of ScSi on itself. The slab was cut from the crystal at rev-vdW-DF2's lattice (a = 3.975, b = 9.870, c = 3.658 Å), and is 7.6 Å thick, with its lowest 50% of atoms held and Sc and Si outermost. In rev-vdW-DF2 it had the lowest surface energy of 26 endings of 9 low-index faces that aren't polar, each in its smallest cell, at chemical potentials midway between those of the film's equilibria with its two neighbouring solids. In rev-vdW-DF2's tests of this slab with Cl, CO and an adatom, a finer k-mesh than the energies' moved an energy of adsorption by up to 0.01 eV (0.6%), a wider cell (where the site was the same) by 0.007 eV (0.3%), and more held layers by 0.02 eV (1.1%), where the percentages are of those energies' mean size. Its low work function can bring the program's warning of density in the vacuum, but 7.5 Å more vacuum moved the energies of HN(CH₃)₂, CH₃ and Br by at most 0.001 eV (0.1% of their binding).", "method": "Plane-wave PAW DFT in our DFT code. rev-vdW-DF2 made the structures and vibrations, from starts that learned potentials proposed, and r²SCAN+rVV10, optB88-vdW and RPBE are single points on those structures. optB88-vdW is close kin to rev-vdW-DF2, so their agreement shows little, and RPBE has no dispersion, so it binds large fragments too weakly. A star marks what is adsorbed. Each fragment is alone in its cell on a clean face, where a film that grows is crowded and rough. Energies are electronic, with no zero-point energy unless they say so. The slab is Sc32Si32, with its lowest 32 atoms held, in a cell of 1.16 nm² by 25 Å, with a dipole correction. Its k-mesh is 2×2 shifted for structures and 3×3 for energies, which are extrapolated from a Gaussian smearing of 0.2 eV. Each energy had a search for lower electronic states. rev-vdW-DF2's also tested for a magnet, and the other methods have spin only where it found one. Wavenumbers are with the slab held still, so by the reduced mass the stretch of a bond to one of its atoms is too low, by up to about half where that atom is much the lighter. Reactants and products are each at their lowest found, and apart, from runs that aren't among those timed here. Atoms count as bonded within 1.22 times the sum of their covalent radii plus 0.1 Å, and hollows of different stacking aren't told apart.", "search": "The learned potential PET-MAD began 36 scans and 80 guesses with the bonds half made, and refined the lowest, which it also tried at 24 other places. Another learned potential climbed from 32 copies of the lowest tops. DFT tried 1 of the lowest paths, and a lower one may exist. Moves between sites and conformers are taken to be faster than the step. One calculator jumped between all these structures, which is the likely cause of any warning on its trajectory's energy.", "known_errors": ["Against 15 barriers of small molecules on Ru, Rh, Ir and NiAl, derived from measurements (three are those of functionals that match molecular beams, one of them RPBE), the mean absolute error was 0.41 eV (46% of the mean size) in rev-vdW-DF2, 0.50 (55%) in r²SCAN+rVV10, 0.35 (39%) in optB88-vdW and 0.16 (18%) in RPBE. On average rev-vdW-DF2 put the 7 from the gas 0.56 eV (77%) too low, the 5 splittings on the surface 0.29 eV (31%) too low and the 3 recombinations 0.28 eV (22%) too high. In rev-vdW-DF2, 29 differences between them of over 0.2 eV (0.87 on average) were 58% off, and 86% had the right sign. So rev-vdW-DF2 missed our pass mark (0.2 eV and 25%, with differences under 50% off and 85% right in sign). RPBE met it. Trends between faces are barely tested. No measured case had a halogen, a precursor or a large ligand, or was on Mo or a silicide.", "In all 26 whole reactions that were checked against tabulated enthalpies (of metal halides, carbonyls and RuO₄), all four methods put the way from the gaseous precursor to the film too far uphill, by a mean 1.6 to 1.9 eV a molecule (47% to 57% of the mean size). Their spread doesn't show this error, and how it's shared among the steps is unknown.", "A random 162 steps were searched again on PET-MAD alone, about three times as hard and from another seed. In rev-vdW-DF2 its top was over 0.1 eV lower (about 14% of a typical barrier) in 24, and that much higher in 11. Only 10 of the lower ones were converged saddles that lead to the products, and those were at most 0.5 eV lower.", "As a test of the program alone, VASP made r²SCAN+rVV10 single points on the same structures for 1099 steps of smaller fragments without spin. Its barriers differed from our DFT code's by a mean 0.004 eV (0.6% of their mean size), and by at most 0.03."], "outcome": "The top is a saddle that was converged on DFT's forces, with a negative curvature along its mode. DFT relaxations from its two sides gave the structures before and after it. Those could stop at 0.05 eV/Å, so either may be a shelf and no true minimum. The saddle's mode hardly changes the reacting Sc–I or I–H distance, so it's mainly another motion, such as a turn, a slide or an approach to the slab.", "top_above_the_reactants_eV": {"rev-vdW-DF2": 2.8, "r²SCAN+rVV10": 3.2, "optB88-vdW": 2.9, "RPBE": 2.95, "range": "0.40 eV, 14% of their mean size (0.40 eV without RPBE)"}, "reaction_energy_eV": {"rev-vdW-DF2": 2.77, "r²SCAN+rVV10": 3.17, "optB88-vdW": 2.87, "RPBE": 2.86, "range": "0.40 eV, 14% of their mean size (0.40 eV without RPBE)", "signs": "agree"}, "rates": {"about": "By transition-state theory, at kT/h over the highest in free energy of the top and the two sides, with no tunnelling, diffusion or count of equivalent paths. Where two fragments meet, a constant is per site, and is to be multiplied by both coverages. The adsorbate's atoms vibrate harmonically on a rigid slab, with imaginary modes and those under 50 cm⁻¹ raised to that, which understates the entropy of what is loosely bound.", "°C": [200, 300, 400], "forward": {"rev-vdW-DF2_zero_point_change_to_the_top_eV": -0.06, "rev-vdW-DF2_prefactor_over_the_top_at_300_°C_per_s": "2.4e+13", "log10_rate_constant_per_s": {"rev-vdW-DF2": [-15.9, -10.7, -7.1], "r²SCAN+rVV10": [-20.2, -14.3, -10.1], "optB88-vdW": [-17.0, -11.7, -7.9], "RPBE": [-17.5, -12.0, -8.2], "range": [4.3, 3.6, 3.0], "range_without_RPBE": [4.3, 3.6, 3.0]}}, "backward": {"rev-vdW-DF2_zero_point_change_to_the_top_eV": -0.04, "rev-vdW-DF2_prefactor_over_the_top_at_300_°C_per_s": "6.7e+12", "log10_rate_constant_per_s": {"rev-vdW-DF2": [12.9, 12.9, 12.9], "r²SCAN+rVV10": [12.9, 12.9, 12.9], "optB88-vdW": [12.9, 12.9, 12.9], "RPBE": [12.3, 12.4, 12.5], "range": [0.6, 0.5, 0.4], "range_without_RPBE": [0.0, 0.0, 0.0]}}}, "in_rev-vdW-DF2": {"apart": {"ScI*": "Sc to 4 Sc and 1 Si; I to 1 Sc", "H*": "H to 2 Sc", "Sc*": "Sc to 4 Sc and 1 Si", "HI*": "I to 2 Sc"}, "along_the_path": {"before": {"eV_against_the_top_on_the_structures_mesh": -3.39, "parting_Sc1–I2_Å": 2.83, "forming_I2–H3_Å": 3.85, "bonded": "Sc to 4 Sc and 1 Si; I to 1 Sc; H to 1 Sc"}, "top": {"eV_against_the_top_on_the_structures_mesh": 0.0, "parting_Sc1–I2_Å": 4.32, "forming_I2–H3_Å": 1.75, "bonded": "Sc to 4 Sc and 1 Si; I to 2 Sc"}, "after": {"eV_against_the_top_on_the_structures_mesh": -0.03, "parting_Sc1–I2_Å": 4.74, "forming_I2–H3_Å": 1.73, "bonded": "Sc to 4 Sc and 1 Si; I to 2 Sc"}}, "at_the_top": {"bonds_to_the_slab_Å": {"Sc1–Si(s)": [2.58], "Sc1–Sc(s)": [3.28, 3.33, 3.33, 3.37], "I2–Sc(s)": [3.08, 3.13]}, "own_bonds_Å": {"I2–H3": 1.75}, "bader_charge_e": -0.07, "bader_charges_e": {"Sc1": 0.26, "I2": -0.18, "H3": -0.16}, "work_function_eV": {"clean": 2.93, "with_it": 3.13}, "d_band_centre_of_the_bonded_atoms_when_clean_eV": 1.38, "moment_of_the_cell_μB": 0.92, "largest_move_of_a_slab_atom_Å": 0.1, "wavenumbers_cm-1": "279i 31 48 68 78 87 199 354 1254", "structure_Å": "Sc1 0.00 0.00 2.08; I2 -0.56 -4.26 2.52; H3 -1.39 -2.99 3.39; Si(s) 0.06 0.02 -0.50; Sc(s) 0.30 -2.63 0.06; Sc(s) -0.17 2.66 0.07; Sc(s) -2.59 0.05 0.06; Sc(s) 2.71 0.01 0.07; Sc(s) -2.16 -5.32 0.05"}}, "notes_on_the_results": {"doubts": ["The minimum just before the top, with the reactants side by side, lies 0.59 eV below them apart, so the barrier from there is that much higher."]}, "run_times": ["a search for a fragment's poses with the learned potential PET-MAD (66 atoms): 71 s on 16 vCPUs (Intel Xeon).", "a search for a step's saddles with the learned potential PET-MAD (67 atoms): 1,168 s on 16 vCPUs (Intel Xeon).", "rev-vdW-DF2 search for a saddle and its ends in our DFT code, with the learned potential PET-MAD choosing the steps, 2 runs (67 atoms): 1,201 to 1,505 s each on 16 vCPUs (AMD EPYC, Intel Xeon).", "rev-vdW-DF2 relaxation of a slab in our DFT code (64 atoms): 66 s on 16 vCPUs (Intel Xeon).", "rev-vdW-DF2 single point on a slab in our DFT code, with a search for lower electronic states, 3 runs (64 to 67 atoms): 26 to 393 s each on 16 vCPUs (AMD EPYC, Intel Xeon).", "r²SCAN+rVV10 single point on a slab in our DFT code, with a search for lower electronic states, 2 runs (64 to 67 atoms): 99 to 2,023 s each on 16 vCPUs (AMD EPYC, Intel Xeon).", "optB88-vdW single point on a slab in our DFT code, with a search for lower electronic states, 2 runs (64 to 67 atoms): 34 to 384 s each on 16 vCPUs (AMD EPYC).", "RPBE single point on a slab in our DFT code, with a search for lower electronic states, 2 runs (64 to 67 atoms): 48 to 950 s each on 16 vCPUs (Intel Xeon).", "searches for saddles and their ends with a learned potential, and not DFT (67 atoms): 17 s on one shared H100.", "rev-vdW-DF2 force constants of an adsorbate by finite differences in our DFT code (67 atoms): 474 s on 16 vCPUs (Intel Xeon)."]}